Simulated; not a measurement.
{"formula": "Ti2GaN", "space_group": "P6_3/mmc", "property": "relaxed structure and ground state", "method": {"name": "OFR2", "program": "VASP 6.6.1", "in_general": "The crystal is relaxed with density functional theory in VASP, a plane-wave PAW code, using OFR2, a meta-GGA functional that takes the density's Laplacian in place of the orbitals' kinetic energy, with spin. DFT starts from a learned potential's guess (PET-MAD or PET-OMat) where that lies near the starting structure, and from the starting structure too where the guess goes far. A few collinear magnetic orders are tried wherever a moment survives, and the relaxation keeps the starting symmetry unless such an order lowers it. All this is at 0 K, for perfectly ordered crystals, without zero-point energy, spin–orbit coupling, a Hubbard U or long-range dispersion forces. VASP gives the energies, forces and stresses, and our own optimiser moves the atoms and the cell, with the stress corrected for the finite cutoff. In our tests 14 of 17 magnets with up to four atoms gave a result, for 4 to 38 core-hours each, and most larger ones hadn't after three hours on 16 CPUs. Its stress missed its energy's slope by enough to move the volumes of elemental H, Mn and Fe by 4 to 5%, and its forces on Zr were noisy by up to 0.08 eV/Å. Two elements that it doesn't take here converged in it to energies that seem too low by over 0.1 eV per atom, and a compound could do the same.", "caveats": ["In our tests this functional took one or more elements, which it isn't run on, to energies that seem too low by over 0.1 eV per atom. A compound could do the same."]}, "structure": {"cell": {"a": 2.986, "c": 13.192}, "sites": [["Ti", "4f", "1/3", "2/3", 0.5872], ["Ga", "2c", "1/3", "2/3", 0.25], ["N", "2a", 0, 0, 0]], "relaxed_in": "OFR2", "starting_structure": "a calculated one from the Materials Project", "before_relaxation": {"space_group": "P6_3/mmc", "cell": {"a": 3.001, "c": 13.27}, "sites": [["Ti", "4f", "1/3", "2/3", 0.5872], ["Ga", "2c", "1/3", "2/3", 0.25], ["N", "2a", 0, 0, 0]]}}, "values": {"volume_Å3_per_atom": 12.73, "density_g_per_cm3": 5.85, "formation_energy_eV_per_atom": -1.325, "band_gap_eV": 0.0, "magnetic_order": "none"}, "notes_on_the_results": {"notes": ["Relaxed Ti₂GaN: space group P6_3/mmc, 8 atoms in the primitive cell, 12.73 Å³ per atom, 5.85 g/cm³", "Neighbours: Ti has 3 N at 2.07 Å, 3 Ga at 2.75 Å and 9 Ti (3 at 2.88 and 6 at 2.99 Å). Ga has 6 Ti at 2.75 Å and 6 Ga at 2.99 Å [anticuboctahedron]. N has 6 Ti at 2.07 Å [NTi₆ octahedron].", "Formation energy: −1.325 eV per atom, from hcp Ti (space group P6_3/mmc), α-Ga (space group Cmce) and N₂ molecules.", "Magnetism: no moments. No lower state came from starting with parallel spins.", "Band gap (OFR2): none, so it is a metal. The density of states at the Fermi level, averaged over about 0.1 eV, is 0.40 per eV per atom."]}, "run_times": {"this_calculation": ["VASP, OFR2 single point, 4 runs (8 atoms): from 1.8 min (363 k-points, light settings) to 4.0 min (507 k-points) on 4 vCPUs (AMD EPYC), summing to 10 min.", "The learned potential PET-OMat, finite-difference Hessian to precondition DFT's relaxation, 2 runs (8 atoms): 8 to 9 s each on 4 vCPUs.", "VASP, OFR2 relaxation, 2 runs (8 atoms, 3 steps): 3.2 min (300 k-points) and 3.4 min (507 k-points) on 16 vCPUs (AMD EPYC).", "VASP, OFR2 single point with band energies (8 atoms, 507 k-points, bands at 108 k-points): 2.7 min on 16 vCPUs (AMD EPYC).", "Together these used 3.2 vCPU-hours."]}}